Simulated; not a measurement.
{"step": "Al(N(CH3)2)2(iPr-amd)* → Al(N(CH3)2)2* + iPr-amd*", "abbreviations": {"iPr-amd": "N,N'-diisopropylacetamidinate, C8H17N2"}, "face": "NiAl(110)", "about": "Part of a network of reactions for the thermal atomic layer deposition of NiAl on itself. The slab was cut from the crystal at rev-vdW-DF2's lattice (a = 2.881 Å), and is 6.2 Å thick, with its lowest 50% of atoms held and Al and Ni outermost. In rev-vdW-DF2 it had the lowest surface energy of 8 endings of 5 low-index faces that aren't polar, each in its smallest cell, at chemical potentials midway between those of the film's equilibria with its two neighbouring solids. In rev-vdW-DF2's tests of this slab with Cl, CO and an adatom, a finer k-mesh than the energies' moved an energy of adsorption by up to 0.02 eV (1.2%), a wider cell (where the site was the same) by 0.01 eV (1.1%), and more held layers by 0.04 eV (2.9%), where the percentages are of those energies' mean size.", "method": "Plane-wave PAW DFT in our DFT code. rev-vdW-DF2 made the structures and vibrations, from starts that learned potentials proposed, and r²SCAN+rVV10, optB88-vdW and RPBE are single points on those structures. optB88-vdW is close kin to rev-vdW-DF2, so their agreement shows little, and RPBE has no dispersion, so it binds large fragments too weakly. A star marks what is adsorbed. Each fragment is alone in its cell on a clean face, where a film that grows is crowded and rough. Energies are electronic, with no zero-point energy unless they say so. The slab is Al56Ni56, with its lowest 56 atoms held, in a cell of 1.64 nm² by 27.5 Å, with a dipole correction. Its k-mesh is 2×2 shifted for structures and 3×3 for energies, which are extrapolated from a Gaussian smearing of 0.2 eV. Each energy had a search for lower electronic states. rev-vdW-DF2's also tested for a magnet, and the other methods have spin only where it found one. Wavenumbers are with the slab held still, so by the reduced mass the stretch of a bond to one of its atoms is too low, by up to about half where that atom is much the lighter. Reactants and products are each at their lowest found, and apart, from runs that aren't among those timed here. Free molecules and solids were relaxed in rev-vdW-DF2 too, in cells and meshes of their own, and each method has one cutoff for them and the slab. Atoms count as bonded within 1.22 times the sum of their covalent radii plus 0.1 Å, and hollows of different stacking aren't told apart.", "search": "The learned potential PET-MAD began 32 scans, and refined the lowest, which it also tried at 24 other places. Another learned potential climbed from 32 copies of the lowest tops. DFT tried 1 of the lowest paths, and a lower one may exist. Moves between sites and conformers are taken to be faster than the step. One calculator jumped between all these structures, which is the likely cause of any warning on its trajectory's energy.", "known_errors": ["Against 15 barriers of small molecules on Ru, Rh, Ir and NiAl, derived from measurements (three are those of functionals that match molecular beams, one of them RPBE), the mean absolute error was 0.41 eV (46% of the mean size) in rev-vdW-DF2, 0.50 (55%) in r²SCAN+rVV10, 0.35 (39%) in optB88-vdW and 0.16 (18%) in RPBE. On average rev-vdW-DF2 put the 7 from the gas 0.56 eV (77%) too low, the 5 splittings on the surface 0.29 eV (31%) too low and the 3 recombinations 0.28 eV (22%) too high. In rev-vdW-DF2, 29 differences between them of over 0.2 eV (0.87 on average) were 58% off, and 86% had the right sign. So rev-vdW-DF2 missed our pass mark (0.2 eV and 25%, with differences under 50% off and 85% right in sign). RPBE met it. Trends between faces are barely tested. No measured case had a halogen, a precursor or a large ligand, or was on Mo or a silicide.", "In all 26 whole reactions that were checked against tabulated enthalpies (of metal halides, carbonyls and RuO₄), all four methods put the way from the gaseous precursor to the film too far uphill, by a mean 1.6 to 1.9 eV a molecule (47% to 57% of the mean size). Their spread doesn't show this error, and how it's shared among the steps is unknown.", "A random 162 steps were searched again on PET-MAD alone, about three times as hard and from another seed. In rev-vdW-DF2 its top was over 0.1 eV lower (about 14% of a typical barrier) in 24, and that much higher in 11. Only 10 of the lower ones were converged saddles that lead to the products, and those were at most 0.5 eV lower.", "As a test of the program alone, VASP made r²SCAN+rVV10 single points on the same structures for 1099 steps of smaller fragments without spin. Its barriers differed from our DFT code's by a mean 0.004 eV (0.6% of their mean size), and by at most 0.03."], "outcome": "The top is a saddle that was converged on DFT's forces, with a negative curvature along its mode. DFT relaxations from its two sides gave the structures before and after it. Those could stop at 0.05 eV/Å, so either may be a shelf and no true minimum.", "top_above_the_reactants_eV": {"rev-vdW-DF2": 0.62, "r²SCAN+rVV10": 0.65, "optB88-vdW": 0.63, "RPBE": 1.07, "range": "0.45 eV, 61% of their mean size (0.03 eV without RPBE)"}, "top_above_the_free_molecule_eV": {"rev-vdW-DF2": -1.37, "r²SCAN+rVV10": -1.52, "optB88-vdW": -1.53, "RPBE": 1.47, "range": "3.00 eV, 204% of their mean size (0.16 eV without RPBE)", "signs": "differ, but only by RPBE's"}, "reaction_energy_eV": {"rev-vdW-DF2": -0.08, "r²SCAN+rVV10": -0.13, "optB88-vdW": 0.01, "RPBE": 0.06, "range": "0.19 eV, of values near zero (0.14 eV without RPBE)", "signs": "differ, but only by RPBE's"}, "rates": {"about": "By transition-state theory, at kT/h over the highest in free energy of the top and the two sides, with no tunnelling, diffusion or count of equivalent paths. Where two fragments meet, a constant is per site, and is to be multiplied by both coverages. The adsorbate's atoms vibrate harmonically on a rigid slab, with imaginary modes and those under 50 cm⁻¹ raised to that, which understates the entropy of what is loosely bound.", "°C": [200, 300, 400], "forward": {"rev-vdW-DF2_zero_point_change_to_the_top_eV": -0.04, "rev-vdW-DF2_prefactor_over_the_top_at_300_°C_per_s": "1.5e+12", "log10_rate_constant_per_s": {"rev-vdW-DF2": [6.0, 7.1, 7.8], "r²SCAN+rVV10": [5.7, 6.8, 7.6], "optB88-vdW": [5.9, 7.0, 7.8], "RPBE": [1.2, 3.1, 4.5], "range": [4.8, 4.0, 3.3], "range_without_RPBE": [0.3, 0.3, 0.2]}}, "backward": {"rev-vdW-DF2_zero_point_change_to_the_top_eV": 0.03, "rev-vdW-DF2_prefactor_over_the_top_at_300_°C_per_s": "3.1e+11", "log10_rate_constant_per_s": {"rev-vdW-DF2": [3.7, 5.1, 6.0], "r²SCAN+rVV10": [3.0, 4.4, 5.5], "optB88-vdW": [4.6, 5.7, 6.6], "RPBE": [0.4, 2.3, 3.6], "range": [4.2, 3.4, 3.0], "range_without_RPBE": [1.6, 1.3, 1.1]}}, "from_the_gas": {"about": "Of an ideal gas that is trapped at every collision, and then either leaves or takes this step, on 15 sites a nm².", "collisions_per_site_and_s_at_10_Pa": [5000.0, 4600.0, 4200.0], "log10_chance_per_collision": {"rev-vdW-DF2": [0.0, 0.0, -0.6], "r²SCAN+rVV10": [0.0, 0.0, -0.1], "optB88-vdW": [0.0, 0.0, -0.1], "RPBE": [-26.7, -23.8, -21.7], "range": [26.7, 23.8, 21.6], "range_without_RPBE": [0.0, 0.0, 0.5]}}}, "in_rev-vdW-DF2": {"apart": {"Al(N(CH3)2)2(iPr-amd)*": "Al to 2 Al and 1 Ni; N to 1 Al (×2)", "Al(N(CH3)2)2*": "Al to 2 Al and 2 Ni; N to 1 Al (×2)", "iPr-amd*": "N to 1 Al (×2)"}, "along_the_path": {"before": {"eV_against_the_top_on_the_structures_mesh": -0.08, "parting_Al1–N18_Å": 2.11, "bonded": "Al to 2 Al and 1 Ni; N to 1 Al (×3)"}, "top": {"eV_against_the_top_on_the_structures_mesh": 0.0, "parting_Al1–N18_Å": 2.73, "bonded": "Al to 2 Al and 1 Ni; N to 1 Al (×3)"}, "after": {"eV_against_the_top_on_the_structures_mesh": -0.01, "parting_Al1–N18_Å": 3.07, "bonded": "Al to 2 Al and 1 Ni; N to 1 Al (×3)"}}, "at_the_top": {"bonds_to_the_slab_Å": {"Al1–Ni(s)": [2.31], "Al1–Al(s)": [2.8, 3.03], "N7–Al(s)": [2.02], "N18–Al(s)": [2.05], "N33–Al(s)": [2.09]}, "own_bonds_Å": {"C2–C6": 1.51, "C6–N7": 1.33, "N7–C8": 1.49, "C8–C10": 1.52, "C8–C14": 1.53, "C6–N18": 1.36, "N18–C19": 1.5, "C19–C21": 1.53, "C19–C25": 1.54, "Al1–N33": 1.96, "C29–N33": 1.48, "N33–C34": 1.48, "Al1–N42": 1.81, "C38–N42": 1.45, "N42–C43": 1.45}, "bader_charge_e": -0.59, "bader_charges_e": {"Al1": 2.08, "C2": 0.02, "C6": 0.98, "N7": -1.32, "C8": 0.3, "C10": 0.02, "C14": 0.01, "N18": -1.35, "C19": 0.31, "C21": 0.01, "C25": 0.02, "C29": 0.28, "N33": -1.48, "C34": 0.29, "C38": 0.36, "N42": -1.4, "C43": 0.34}, "work_function_eV": {"clean": 4.87, "with_it": 3.63}, "d_band_centre_of_the_bonded_atoms_when_clean_eV": -1.54, "largest_move_of_a_slab_atom_Å": 0.37, "wavenumbers_cm-1": "52i 51 57 66 72 84 89 109 120 134 136 144 151 161 164 179 184 196 203 209 215 220 233 243 255 268 278 281 299 309 317 331 343 353 362 387 396 406 429 437 440 455 505 574 579 619 699 756 793 863 886 898 899 909 930 932 969 990 1003 1017 1019 1051 1072 1078 1092 1096 1105 1117 1120 1121 1130 1143 1152 1160 1206 1247 1254 1291 1306 1320 1342 1348 1350 1366 1367 1378 1390 1402 1405 1407 1410 1412 1415 1418 1421 1423 1428 1429 1430 1438 1439 1443 1446 1453 1454 1459 1466 1470 1482 2587 2835 2842 2847 2858 2876 2888 2900 2911 2929 2930 2932 2938 2957 2962 2979 2984 2989 2991 2991 2994 2999 3003 3004 3015 3016 3044 3063 3126", "structure_Å": "Al1 0.00 0.00 2.07; C2 2.02 -2.43 4.43; H3 1.23 -1.84 4.91; H4 2.97 -2.01 4.75; H5 1.95 -3.46 4.81; C6 1.84 -2.35 2.94; N7 2.85 -1.92 2.17; C8 4.25 -1.99 2.66; H9 4.83 -1.98 1.70; C10 4.78 -0.77 3.41; H11 4.35 -0.65 4.41; H12 4.58 0.15 2.84; H13 5.87 -0.87 3.52; C14 4.65 -3.32 3.30; H15 4.46 -3.37 4.38; H16 4.13 -4.16 2.82; H17 5.73 -3.47 3.15; N18 0.63 -2.63 2.39; C19 -0.39 -3.44 3.13; H20 -1.24 -3.44 2.43; C21 0.05 -4.90 3.30; H22 -0.81 -5.50 3.66; H23 0.36 -5.32 2.33; H24 0.87 -5.01 4.02; C25 -0.95 -2.89 4.46; H26 -0.37 -3.22 5.33; H27 -0.99 -1.79 4.47; H28 -1.98 -3.26 4.58; C29 -2.21 1.69 2.90; H30 -3.23 2.01 2.63; H31 -1.51 2.46 2.53; H32 -2.14 1.64 4.00; N33 -1.91 0.38 2.29; C34 -2.85 -0.60 2.87; H35 -2.66 -1.61 2.47; H36 -2.77 -0.62 3.97; H37 -3.89 -0.33 2.62; C38 0.28 0.82 4.83; H39 0.09 1.88 5.12; H40 0.97 0.41 5.59; H41 -0.67 0.28 4.91; N42 0.85 0.73 3.50; C43 2.10 1.47 3.42; H44 2.82 1.13 4.19; H45 2.57 1.35 2.43; H46 1.94 2.56 3.59; Al(s) 0.38 2.12 -0.05; Al(s) -2.03 0.45 0.20; Ni(s) 0.39 -0.35 -0.18; Al(s) 2.73 -1.27 0.26; Al(s) 0.38 -2.83 0.36"}}, "notes": ["Whatever has over nine atoms other than H is in a wider cell than the rest. Each energy is taken against its own cell's clean slab.", "In RPBE the reactant lies above the free molecule at this structure, so that method's rates here mean little.", "No barrier was sought between the gas and its adsorbed state."], "run_times": ["a search for a fragment's poses with the learned potential PET-MAD (158 atoms): 1,815 s on 16 vCPUs (AMD EPYC).", "a search for a step's saddles with the learned potential PET-MAD (158 atoms): 2,444 s on 16 vCPUs (AMD EPYC).", "rev-vdW-DF2 search for a saddle and its ends in our DFT code, with the learned potential PET-MAD choosing the steps (158 atoms): 1,792 s on 16 vCPUs (Intel Xeon).", "rev-vdW-DF2 relaxation of a slab in our DFT code (112 atoms): 39 s on 16 vCPUs (AMD EPYC).", "rev-vdW-DF2 single point on a slab in our DFT code, with a search for lower electronic states, 2 runs (112 atoms): 33 to 406 s each on 16 vCPUs (AMD EPYC).", "r²SCAN+rVV10 single point on a slab in our DFT code, with a search for lower electronic states, 2 runs (112 to 158 atoms): 213 to 320 s each on 16 vCPUs (AMD EPYC).", "optB88-vdW single point on a slab in our DFT code, with a search for lower electronic states, 2 runs (112 to 158 atoms): 73 to 103 s each on 16 vCPUs (AMD EPYC).", "RPBE single point on a slab in our DFT code, with a search for lower electronic states, 2 runs (112 to 158 atoms): 48 to 92 s each on 16 vCPUs (AMD EPYC).", "searches for saddles and their ends with a learned potential, and not DFT (158 atoms): 35 s on one shared H100.", "a run of our DFT code that needed more memory (158 atoms): 1,187 s on 16 vCPUs (Intel Xeon).", "rev-vdW-DF2 single point on a slab in our DFT code, with a search for lower electronic states (158 atoms): 366 s on 32 vCPUs (Intel Xeon).", "rev-vdW-DF2 force constants of an adsorbate by finite differences in our DFT code, 8 runs (158 atoms): 924 to 5,648 s each on 16 vCPUs (AMD EPYC, Intel Xeon)."]}